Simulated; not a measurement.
{"formula": "Cd3ZnTe4", "space_group": "I-42m", "property": "point defect", "of": {"defect": "In on Cd's site", "site": ["Cd", "4d", 0, 0.5, 0.25]}, "method": {"name": "DD-RSH-CAM supercell at one k-point, with the atoms held where r²SCAN+rVV10 left them after a search in PBEsol, and corrected for its size", "program": "VASP 6.6.1, with our DFT code for the band gap and the permittivities, and pydefect 0.10.1 for the correction", "known_error": "Seventeen donors' levels were 0.19 eV from measured ones on average, but the six deeper than 0.1 eV were 0.4 off and the worst 1.7."}, "notes": ["Only the nearest neighbours are listed, so longer bonds may be left out.", "A shallow level's depth isn't the hybrid's own, since the model takes its mass and permittivity from the study in r²SCAN.", "The remaining notes are on the crystal's structure and ground state.", "The gap in r²SCAN+rVV10 is typically 20 to 30% too narrow, by our tests.", "With spin–orbit coupling a gap in r²SCAN+rVV10 is usually too narrow, so it needn't be nearer the real one than the gap without."], "caution": "Some of these results are doubtful; see the notes after them.", "structure": {"cell": {"a": 6.409, "c": 12.79}, "sites": [["Cd", "2a", 0, 0, 0], ["Cd", "4d", 0, 0.5, 0.25], ["Zn", "2b", 0, 0, 0.5], ["Te", "8i", 0.2377, 0.2377, 0.3803]], "relaxed_in": "r²SCAN+rVV10", "starting_structure": "a calculated one from the Alexandria database"}, "values": {"host_band_gap_eV": 2.12, "stable_charges": [1, 0], "transition_levels": [{"charges": "+1/0", "above_valence_band_eV": 2.11, "below_conduction_band_eV": 0.01, "kind": "shallow donor"}]}, "ground_state": {"method": "r²SCAN+rVV10", "program": "our DFT code", "energy_above_hull_meV_per_atom": 4, "magnetic_order": "none"}, "notes_on_the_results": {"notes": ["Charges from +1 to −1 were calculated, in a supercell of 48 atoms whose images lie 12.0 Å apart. There, at one mean-value k-point, away from Γ, VASP relaxed ten defect structures with PBEsol, and then, with r²SCAN+rVV10, the best at each charge that the defect held. A relaxation stops, often at its first step in the second functional, once it is predicted to gain under 4 meV more in the first or 8 meV in the second, and that gain is counted. One that runs out of steps may have up to 50 meV left. The size correction (after Kumagai and Oba) uses a static permittivity of 10.4 to 10.5 by axis. Of two sites it is on the one that is lowest at a charge of +1, by 0.04 eV in PBEsol. Its other charges were started only there, and on another site its levels may differ.", "VASP then ran DD-RSH-CAM on three of the defect's structures and on the perfect cell, with the atoms held. Those are the states that were stable in r²SCAN or might become so, and the hybrid hasn't tested any other charge. The valence-band top is the perfect cell's highest level, moved by r²SCAN's step from its k-point to the true top, and the gap of 2.1 eV is DD-RSH-CAM's by our DFT code. These values leave out spin–orbit coupling, which narrows the ground state's gap by 0.27 eV. DD-RSH-CAM's share of exact exchange falls from 100% at short range to 13% at long range, which is the inverse of the crystal's electronic permittivity, and is half way between at 0.4 Å.", "As the Fermi level rises through the gap, the defect's charge goes from +1 to 0. (+1/0) is shallow: no deeper state of its electron was found, and a hydrogen-like model with a calculated band mass of 0.11 free-electron masses binds it by roughly 0.014 eV. No negative state was found to be stable in the gap (though the crossing (+1/−1) lies only 0.03 eV inside the conduction band).", "Counting from the valence-band top, the study from r²SCAN+rVV10's energies, in HSE06's gap of 1.7 eV, has (+1/0) shallow, about 0.014 eV from the conduction-band bottom by a hydrogen-like model.", "At a charge of +1, it has 4 Te at 2.80 Å, where Cd had 4 Te at 2.81 Å."]}, "run_times": {"this_property": ["Our DFT code, r²SCAN DFPT permittivity and Born charges with their ground state (8 atoms, 5×5×5 k-mesh, 7×7×7 k-mesh for the density and further k-points of its own for the field's response): 1.8 min on 4 vCPUs (AMD EPYC).", "Our DFT code, RPA@r²SCAN dielectric matrix at one q-point with its ground state (8 atoms, 4 k-points, 1,096 empty bands, 150 eV screening cutoff): 28 s on 16 vCPUs (AMD EPYC).", "Our DFT code, DD-RSH-CAM single point (8 atoms, 75 k-points): 62 s on 16 vCPUs (AMD EPYC).", "Our DFT code, r²SCAN single point, 2 runs (8 atoms): 5 s (32 k-points) and 12 s (147 k-points) on 4 vCPUs (Intel Xeon).", "Our DFT code, r²SCAN single point with band energies, 3 runs (8 atoms): from 6 s (32 k-points, bands at 3 k-points) to 19 s (32 k-points, bands at 39 k-points) on 4 vCPUs, summing to 40 s.", "Our DFT code, HSE06 single point (8 atoms, 75 k-points): 46 s on 16 vCPUs (Intel Xeon).", "Our DFT code, r²SCAN DFPT Γ-point phonons, permittivity and Born charges with their ground state (8 atoms, 5×5×5 k-mesh, 7×7×7 k-mesh for the density and further k-points of its own for the field's response): 4.1 min on 4 vCPUs (Intel Xeon 6975P-C).", "pydefect, finite-size charge corrections, 17 runs: 2 to 4 s each on 4 vCPUs, summing to 46 s.", "Its runs, timed or not, include those on the perfect crystal, and the semilocal search for the defect's structures."]}}